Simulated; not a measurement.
{"formula": "Cu2Al2SeS3", "space_group": "C2", "property": "point defect", "of": {"defect": "interstitial H"}, "method": {"name": "HSE06 supercell at one k-point, with the atoms held where r²SCAN left them after a search in PBEsol, and corrected for its size", "program": "VASP 6.6.1, with our DFT code for the band gap and the permittivities, and pydefect 0.10.1 for the correction", "known_error": "Hydrogen's levels were 0.09 eV from measured ones on average in eight semiconductors."}, "notes": ["Charges from +1 to −1 were calculated, in a supercell of 48 atoms whose images lie 10.0 Å apart. There, at one mean-value k-point, away from Γ, VASP relaxed 14 defect structures with PBEsol, and then, with r²SCAN, the best at each charge that the defect held. A relaxation stops, often at its first step in the second functional, once it is predicted to gain under 4 meV more in the first or 8 meV in the second, and that gain is counted. One that runs out of steps may have up to 50 meV left. The size correction (after Kumagai and Oba) uses a static permittivity of 8.1 to 8.4 by axis.", "Only its likeliest places were calculated, so a lower one may have been missed. Only the nearest neighbours are listed, so longer bonds may be left out.", "The remaining notes are on the crystal's structure and ground state.", "r²SCAN puts Cu's and Ag's filled d levels too high, so such a compound's gap is typically 0.6 to 1.1 eV too narrow, and can close."], "caution": "Some of these results are doubtful; see the notes after them.", "structure": {"cell": {"a": 11.871, "b": 5.365, "c": 5.369, "beta": 116.57}, "sites": [["Cu", "4c", 0.1321, 0, 0.8676], ["Al", "4c", 0.1274, 0.5205, 0.3839], ["Se", "2a", 0, 0.2625, 0], ["S", "2b", 0, 0.7578, 0.5], ["S", "4c", 0.2501, 0.2652, 0.7413]], "relaxed_in": "r²SCAN", "starting_structure": "a calculated one from the Open Quantum Materials Database"}, "values": {"host_band_gap_eV": 2.85, "stable_charges": [1, -1], "transition_levels": [{"charges": "+1/-1", "above_valence_band_eV": 1.13, "below_conduction_band_eV": 1.72}]}, "ground_state": {"method": "r²SCAN", "program": "our DFT code", "energy_above_hull_meV_per_atom": 5, "magnetic_order": "none"}, "notes_on_the_results": {"notes": ["VASP then ran HSE06 on four of the defect's structures and on the perfect cell, with the atoms held. Those are the states that were stable in r²SCAN or might become so, and the hybrid hasn't tested any other charge. The valence-band top is the perfect cell's highest level, moved by r²SCAN's step from its k-point to the true top, and the gap of 2.8 eV is HSE06's by our DFT code.", "As the Fermi level rises through the gap, the defect's charge goes from +1 to −1. (+1/−1) lies 1.13 eV above the valence-band top and 1.72 eV below the conduction-band bottom. It takes more than one electron at once (negative U), and there the charge 0 lies 0.24 eV higher.", "Counting from the valence-band top, the study from r²SCAN's energies, in the same gap, has (+1/−1) at 1.18 eV.", "At a charge of +1, it has 1 S at 1.40 Å, and one Cu atom has moved 0.8 Å away from it. At a charge of −1, it has 2 Al at 1.74 to 1.79 Å.", "HSE06 often makes so wide a gap too narrow, by a few tenths of an eV or, in the widest, by over 2 eV, so levels may lie further from one edge or both than is given, and one just inside the true gap may be missed."]}, "run_times": {"this_property": ["Our DFT code, r²SCAN single point (8 atoms, 60 k-points): 7 s on 4 vCPUs (AMD EPYC).", "Our DFT code, HSE06 single point with band energies (8 atoms, 60 k-points, bands at 2 k-points): 55 s on 16 vCPUs (AMD EPYC).", "Our DFT code, r²SCAN single point with band energies (8 atoms, 128 k-points, bands at 4 k-points): 12 s on 4 vCPUs (AMD EPYC).", "Our DFT code, r²SCAN DFPT Γ-point phonons, permittivity and Born charges with their ground state (8 atoms, 96 k-points, further k-points of its own for the field's response): 36 s on 16 vCPUs (AMD EPYC).", "pydefect, finite-size charge corrections, 22 runs: 2 to 3 s each on 4 vCPUs, summing to 50 s.", "Its runs, timed or not, include those on the perfect crystal, and the semilocal search for the defect's structures."]}}